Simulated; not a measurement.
{"formula": "MgZn2Te3", "space_group": "Cc", "property": "surface energy and band edges", "of": {"face": "(0 1 0)", "terminations": ["ZnTe, with ZnTe at 0.15 Å beneath it as cut", "MgZnTe2, with MgZnTe2 at 2.25 Å beneath it as cut"]}, "method": {"name": "r²SCAN+rVV10 on a slab, with HSE06 for the band edges that are marked so", "program": "dft", "known_error": "In our tests on ten faces, ionisation energies were on average 0.4 eV off in HSE06 and 0.8 in r²SCAN, and up to 1.1 and 1.7 too low (MgO), and seven faces' affinities 0.3 and 0.4 eV off on average, and up to 0.9 and 1.2; the surface energy is untested."}, "notes": ["The cut breaks 5.5 Zn–Te (2.64 Å) and 1.8 Mg–Te (2.78 Å) bonds per nm², for the two new faces together.", "The slab's two sides differ, so its energy and stress are their means, and any pair of numbers is in the order of the terminations.", "The slab is bare and stoichiometric. A learned potential (PET-OMat) chose its cut and starting positions, from which r²SCAN+rVV10 relaxed it, with its middle held. A reconstruction may have been missed.", "The remaining notes are on the crystal's structure and ground state.", "The gap in r²SCAN+rVV10 is typically 20 to 30% too narrow, by our tests.", "With spin–orbit coupling a gap in r²SCAN+rVV10 is usually too narrow, so it needn't be nearer the real one than the gap without."], "structure": {"cell": {"a": 7.594, "b": 13.187, "c": 7.57, "beta": 109.24}, "sites": [["Mg", "4a", 0, 0.0854, 0], ["Zn", "4a", 0.0005, 0.2537, 0.4993], ["Zn", "4a", 0.0011, 0.417, -0.0005], ["Te", "4a", 0.3681, 0.4094, 0.1139], ["Te", "4a", 0.3702, 0.2424, 0.6284], ["Te", "4a", 0.3875, 0.082, 0.1295]], "relaxed_in": "r²SCAN+rVV10", "starting_structure": "a calculated one from the Alexandria database", "slab": {"atoms": 36, "thickness_A": 19.8, "surface_cell": {"a": 7.57, "b": 7.59, "gamma": 109.2}}}, "values": {"mean_surface_energy_J_per_m2": 0.44, "ionisation_energy_eV": [5.69, 5.59], "electron_affinity_eV": [3.51, 3.41], "ionisation_energy_hse06_eV": [5.94, 5.84], "electron_affinity_hse06_eV": [3.35, 3.25], "mean_tensile_surface_stress_averaged_over_directions_N_per_m": 0.3, "outer_atoms_move_out_from_slab_middle_A": [{"Te": 0.19, "Zn": -0.58}, {"Te": 0.2, "Zn": -0.54, "Mg": -0.49}]}, "ground_state": {"method": "r²SCAN+rVV10", "program": "dft", "energy_above_hull_meV_per_atom": 15, "magnetic_order": "none"}, "notes_on_the_results": {"notes": ["The values leave out spin–orbit coupling, which takes the crystal's gap from 2.17 to 1.92 eV, and can move both band edges.", "Another cut of this face gives 0.46 J/m²."]}, "run_times": {"this_property": ["The learned potential PET-OMat, first guess at the structure, which DFT may not use (12 atoms): 9 s on 4 vCPUs (AMD EPYC).", "The learned potential PET-OMat, screening and relaxations of candidate slabs, 3 runs (at most 128 atoms): from 49 s (1 face) to 5.6 min (15 faces) on 16 vCPUs, summing to 7.6 min.", "r²SCAN+rVV10 single point, 9 runs: from 13 s (12 atoms, 33 k-points) to 5.5 min (36 atoms, 9 k-points, cell with vacuum) on 4 vCPUs, summing to 12 min.", "r²SCAN+rVV10 single point, 9 runs (cell with vacuum): from 16 s (60 atoms, 1 k-point) to 92 s (96 atoms, 4 k-points) on 16 vCPUs (AMD EPYC), summing to 7.9 min.", "r²SCAN+rVV10 relaxation in a fixed cell (24 atoms, 9 k-points, cell with vacuum, 4 steps): 4 s on one H100 GPU.", "r²SCAN+rVV10 relaxation in a fixed cell, 6 runs (cell with vacuum, 5 steps): from 43 s (36 atoms, 9 k-points) to 2.0 min (96 atoms, 3 k-points) on 16 vCPUs (AMD EPYC), summing to 7.0 min.", "r²SCAN+rVV10 relaxation in a fixed cell (24 atoms, 9 k-points, cell with vacuum, 4 steps): 74 s on 4 vCPUs (Intel Xeon Platinum 8488C).", "r²SCAN+rVV10 single point with band energies, 4 runs (cell with vacuum): from 63 s (36 atoms, 9 k-points, bands at 20 k-points) to 4.3 min (96 atoms, 4 k-points, bands at 12 k-points) on 16 vCPUs (AMD EPYC), summing to 11 min.", "r²SCAN+rVV10 single point with band energies (12 atoms, 3×3×3 k-mesh, bands at 1 k-point): 16 s on 4 vCPUs (Intel Xeon 6975P-C).", "HSE06 single point with band energies (12 atoms, 3×3×3 k-mesh, bands at 3 k-points): 28 s on 16 vCPUs (AMD EPYC).", "HSE06 single point, 4 runs (cell with vacuum): from 4.0 min (24 atoms, 4 k-points) to 58 min (60 atoms, 2 k-points) on 16 vCPUs (AMD EPYC), summing to 76 min.", "Together these used 30 vCPU-hours and 4 s of an H100.", "These runs were for 4 cuts of its faces together."]}}